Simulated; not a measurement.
{"formula": "Sr2ZnIrO6", "space_group": "P-1", "property": "refractive index and optical absorption", "method": {"name": "r²SCAN by independent particles, moved to HSE06's gap, without excitons, local fields, phonons or spin–orbit coupling", "program": "dft", "known_error": "We have no test on magnets, and in our tests on 54 other crystals with direct gaps over 1.2 eV, it missed the refractive index measured below the gap by 3% on average."}, "notes": ["Spin–orbit coupling, which is left out, may change the gap and this spectrum.", "The onsets share the error of HSE06's gap. In our one test on a magnet of a 4d or 5d metal HSE06's gap was about 2 eV wider than the measured one, and in 44 magnetic insulators of 3d metals it missed by 0.7 eV on average.", "The remaining notes are on the crystal's structure and ground state.", "The magnetic orders were compared without spin–orbit coupling, which is strong on Ir, and can change which is lowest.", "r²SCAN can choose the wrong magnetic order, or give one to a crystal that really has none."], "caution": "Some of these results are doubtful; see the notes after them.", "values": {"refractive_index_at_long_wavelengths": 2.49, "electronic_permittivity": 6.22, "refractive_index_at_589_nm": 3.03, "refractive_index_at_589_nm_by_polarisation": {"at 14° from a": 2.95, "along b": 2.96, "at 35° from c": 3.18}, "birefringence_at_long_wavelengths": 0.061, "birefringence_at_589_nm": 0.235, "abbe_number": null, "onset_of_direct_absorption_at_1_per_μm_eV": 2.12, "onset_above_band_gap_eV": 0.38, "onset_of_direct_absorption_at_10_per_μm_eV": 2.38, "direct_absorption_at_589_nm_per_μm": 0.93, "efficiency_of_an_ideal_solar_cell_0.5_μm_thick_by_direct_absorption_percent": 15.9}, "structure": {"cell": {"a": 5.549, "b": 5.554, "c": 5.59, "alpha": 60.51, "beta": 60.4, "gamma": 89.93}, "sites": [["Sr", "2i", 0.2484, 0.7484, 0.5006], ["Zn", "1a", 0, 0, 0], ["Ir", "1e", 0.5, 0.5, 0], ["O", "2i", 0.2172, 0.3005, 0.9987], ["O", "2i", 0.2474, 0.2741, 0.481], ["O", "2i", 0.3113, 0.7948, 0.9765]], "relaxed_in": "r²SCAN", "starting_structure": "a calculated one from the Alexandria database"}, "ground_state": {"method": "r²SCAN", "program": "dft", "energy_above_hull_meV_per_atom": 0, "magnetic_order": "antiferromagnetic"}, "notes_on_the_results": {"notes": ["Every transition is moved up by 1.20 eV, which makes the least direct gap 2.04 eV, as in HSE06. The band gap in HSE06 is 1.74 eV, and without phonons nothing is absorbed between the two.", "The transition across r²SCAN's least direct gap is weak: its Kane energy 2|p|²/m is 0.03 eV, as a mean over polarisations. That is summed over the 2 transitions within about 0.03 eV of the lowest. No transition at that point up to 3.0 eV higher has a mean Kane energy of 1 eV.", "Some polarisation reaches 1 per μm at 2.06 eV, and at 2.30 eV all of them do, a spread of 0.23 eV. The first polarisation lies at 38° from c and the last nearly perpendicular to the bc plane, 76° apart.", "Up to 9 eV, the mean ε₂, smoothed by 0.1 eV, has peaks of 8.8 at 2.5 eV, 5.8 at 3.2 eV, 6.5 at 4.1 eV and 5.5 at 6.3 eV.", "Light of 589 nm lies above the direct gap, so the index there is the real part of a complex one, which we haven't tested and which can change fast with the wavelength. The mean index doesn't rise from 656 nm to 486, where it is 2.83 and 2.82, so it has no Abbe number.", "Sunlight (AM1.5G) offers 21.3 mA/cm² above the band gap of 1.74 eV, of which a film 500 nm thick on a mirror, with no reflection at its front, absorbs 12.1 by direct transitions. With only the radiative loss of a perfect absorber with that gap, a film's efficiency would be 15.9%. With so indirect a gap a real film also absorbs with a phonon's help, as silicon does, and could be far more efficient. That is as uncertain as the absorption near the edge.", "The shift exceeds the gap that it corrects, so the strength of the absorption near the edge is uncertain. Where that absorption is strong, the index is uncertain too, even at long wavelengths. In a magnet one shift for all transitions is crude, and those within an ion's own shell, which colour many such crystals, are missing. If p, d or f levels of Ir form a band edge, spin–orbit coupling mixes them, which can brighten a weak or forbidden transition, though not one that parity forbids, and can shrink the spread between polarisations.", "The remaining notes are on the crystal's structure and ground state.", "The crystal's relaxation began in space group C2/m with 10 atoms in the primitive cell, and didn't keep that symmetry.", "Without a U, the gap in r²SCAN of a compound with moments on an open d shell can be several times too narrow."]}, "run_times": {"this_property": ["HSE06 single point with band energies (20 atoms, 36 k-points, bands at 6 k-points, spin-polarised): 29 s on 16 vCPUs (AMD EPYC).", "r²SCAN single point with independent-particle optics (20 atoms, 150 k-points, 75-point k-mesh for the optics, 171 bands, k·p interpolation between the k-points, spin-polarised): 47 s on 16 vCPUs (AMD EPYC).", "r²SCAN single point with independent-particle optics (20 atoms, 150 k-points, 1 k-point for the optics, 56 empty bands, spin-polarised): 72 s on 16 vCPUs (AMD EPYC).", "Together these used 39 vCPU-minutes."]}}